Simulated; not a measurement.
{"formula": "Sr2Nb2O7", "space_group": "Cmcm", "property": "vacancy", "of": {"defect": "Sr vacancy", "charge": 0}, "method": {"name": "r²SCAN supercell, relaxed in a fixed cell", "program": "dft", "known_error": "In 25 pure metals the vacancy's energy was 0.3 eV from the measured one on average and up to 1.1 eV off, and five vacancies other than O's in compounds with a gap were 0.2 to 1.1 eV too low; no alloy or metallic compound was checked, and of magnetic compounds only two oxides, whose O vacancies were 0.3 and 0.9 eV too high."}, "notes": ["Only the neutral defect was calculated, though in a crystal with a gap a charged one may cost less.", "An element's sites are numbered in the order in which the structure lists them.", "The remaining notes are on the crystal's structure and ground state.", "The gap in r²SCAN is typically 20 to 30% too narrow, by our tests."], "values": {"formation_energy_with_its_atom_put_in_its_element_eV": null, "element_as": null, "change_of_net_moment_muB": null}, "structure": {"cell": {"a": 3.968, "b": 27.192, "c": 5.706}, "sites": [["Sr", "4c", 0, 0.2881, 0.25], ["Sr", "4c", 0, 0.5528, 0.25], ["Nb", "4c", 0, 0.1608, 0.25], ["Nb", "4c", 0, 0.9444, 0.25], ["O", "4a", 0, 0, 0], ["O", "4c", 0, 0.4528, 0.25], ["O", "4c", 0, 0.6504, 0.25], ["O", "8f", 0, 0.0997, 0.0071], ["O", "8f", 0, 0.2072, 0.0117]], "relaxed_in": "r²SCAN", "starting_structure": "a guess, made by putting other elements into another crystal's structure, and relaxing or resizing it with learned potentials"}, "ground_state": {"method": "r²SCAN", "program": "dft", "energy_above_hull_meV_per_atom": 6, "magnetic_order": "none"}, "notes_on_the_results": {"notes": ["Its energy isn't settled. Of the 83 atoms over 5.2 Å away, it moves 1 by more than the 0.5 Å that is allowed. The largest such move is Sr's 0.70 Å, so the supercell may be too small for it, or the crystal unstable. The crystal itself has a lower form, into which the defect lets it relax. With the atom put back, the supercell of 132 atoms relaxes to 3 meV per atom under the crystal, or 0.46 eV in all. There O has moved furthest, by 0.36 Å, and to within 0.1 Å the space group is Cmc2_1. In a supercell of 132 atoms that repeats every 11.4 Å, the calculation gave 9.68 eV for the vacancy on Sr2, against fcc Sr (space group Fm-3m, ferromagnetic in r²SCAN, unlike the real metal; the moments lower that metal by about 8 meV per Sr atom). The vacancy is set against the supercell relaxed without it, which lies 0.46 eV under the undistorted crystal. A lone vacancy's energy in this crystal may be very different, so nothing here counts as a value. A learned potential (PET-OMat) finds the crystal itself ready to distort, as DFT does, so DFT started from the undistorted crystal. There was no general search for other minima, and one may be lower. Eight further starting structures for DFT had a new bond between two of the vacancy's anions. One of those gave the lowest form. Its lead over the other forms may include the crystal's own gain.", "The remaining notes are on the crystal's structure and ground state.", "The crystal lies 6 meV per atom above another structure of this formula, in space group Pna2_1."]}, "run_times": {"this_property": ["The learned potential PET-OMat, relaxations of a supercell with a vacancy (131 atoms, 2 defect positions): 4.1 min on 16 vCPUs (AMD EPYC).", "r²SCAN relaxation in a fixed cell, 13 runs (6 k-points): from 85 s (131 atoms, 6 steps) to 3.3 min (131 atoms, 16 steps) on 16 vCPUs (AMD EPYC), summing to 28 min.", "r²SCAN single point, 22 runs: from 61 s (131 atoms, 6 k-points, spin-polarised) to 2.1 min (132 atoms, 15 k-points) on 16 vCPUs (AMD EPYC), summing to 33 min.", "r²SCAN single point, 2 runs (22 atoms): 16 s (90 k-points) and 22 s (36 k-points) on 4 vCPUs (AMD EPYC).", "Together these used 17 vCPU-hours.", "Its runs, timed or not, include those on the perfect crystal, but not any shared ones behind its element's energy."]}}